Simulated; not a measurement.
{"formula": "TaGa2Al", "space_group": "I4/mmm", "property": "relaxed structure and formation energy", "method": {"name": "r²SCAN", "program": "dft", "known_error": "On alloys and other crystals with few anions or none in our tests, it missed measured formation enthalpies by 0.05 eV per atom and volumes by 1.5% on average. Its competing phases and elements may have used any of our builds. Put on one zero, their energies agreed within 0.13 meV per atom in nine of ten, but about one magnetic run in fifty ended in another state."}, "notes": ["A learned potential took the relaxation's first steps, and DFT finished it. No distortion of lower symmetry was looked for, except any that an order of spins or orbitals brings, so the crystal may be unstable against one.", "The values with spin–orbit coupling rest on a further run, with no atom moved. All the others leave it out.", "The hull is built from a list of measured and predicted phases of these elements, in the same method. Most of those were relaxed by a learned potential and then loosely by DFT, which in a few left the potential's cell as it was.", "In our tests the cohesive energies of 22 transition metals missed by 0.4 eV per atom on average, and a compound carries its elements' errors in proportion.", "The states at the Fermi level are averaged over about 0.1 eV.", "The formation energy is relative to bcc Ta, α-Ga and fcc Al."], "structure": {"cell": {"a": 3.808, "c": 8.53}, "sites": [["Ta", "2a", 0, 0, 0], ["Ga", "4d", 0, 0.5, 0.25], ["Al", "2b", 0, 0, 0.5]], "relaxed_in": "r²SCAN", "before_relaxation": {"source": "a calculated one from the Open Quantum Materials Database", "space_group": "I4/mmm", "cell": {"a": 3.84, "c": 8.577}, "sites": [["Ta", "2a", 0, 0, 0], ["Ga", "4d", 0, 0.5, 0.25], ["Al", "2b", 0, 0, 0.5]]}}, "values": {"formation_energy_eV_per_atom": -0.226, "energy_above_hull_meV_per_atom": 66, "cohesive_energy_eV_per_atom": 4.53, "band_gap_eV": 0.0, "states_at_fermi_level_per_eV_per_atom": 0.15, "unenhanced_sommerfeld_coefficient_mJ_per_K2_per_mol_of_atoms": 0.36, "density_g_per_cm3": 9.33, "volume_Å3_per_atom": 15.46, "magnetic_order": "none", "formation_energy_with_spin_orbit_eV_per_atom": -0.222, "band_gap_with_spin_orbit_eV": 0.0, "states_at_fermi_level_with_spin_orbit_per_eV_per_atom": 0.14, "dimensions_of_bonding": 3, "is_polar": false, "nearest_neighbours_Å": {"Ga–Ga": 2.69, "Ta–Al": 2.69}, "neighbours": {"Ta": "4 Al at 2.69 Å and 8 Ga at 2.86 Å [cuboctahedron]", "Ga": "4 Ga at 2.69 Å, 4 Ta at 2.86 Å and 4 Al at 2.86 Å [cuboctahedron]", "Al": "4 Ta at 2.69 Å and 8 Ga at 2.86 Å [cuboctahedron]"}, "shortest_distances_of_other_pairs_Å": {"Ta–Ta": 3.81, "Al–Al": 3.81}, "lowest_mixture_of_other_formulas": [{"formula": "TaGaAl2", "space_group": "I4/mmm", "share_of_atoms": 0.5, "formation_energy_eV_per_atom": -0.349, "structure_is_from": "OQMD"}, {"formula": "Ta5Ga13", "space_group": "Cmmm", "share_of_atoms": 0.45, "formation_energy_eV_per_atom": -0.232, "structure_is_by_analogy": true}, {"formula": "Ga", "share_of_atoms": 0.05}], "energy_above_that_mixture_meV_per_atom": 53}, "notes_on_the_results": {"notes": ["The crystal lies 66 meV per atom above another structure of this formula, one from Alexandria in space group I-4m2. That structure has a formation energy of −0.292 eV per atom and 15.5 Å³ per atom, and is listed with 4 atoms in its primitive cell. On its own mesh of k-points, that structure's gap is zero in r²SCAN.", "No moments survive from a start with parallel spins.", "It has no gap, as the valence and conduction bands overlap, by at least 0.33 eV.", "With spin–orbit coupling it has no gap, as the valence and conduction bands overlap by at least 0.27 eV. Without it there is none, as they overlap by at least 0.33 eV. The two overlaps come from different k-points, so a change in them needn't all be the coupling's."]}, "run_times": {"relaxation_and_ground_state": ["The learned potential PET-MAD, first guess at the structure, which DFT may not use (4 atoms): 11 s on 4 vCPUs (Intel Xeon).", "r²SCAN single point, 3 runs (4 atoms): from 4 s (512 k-points, light settings) to 5 s (512 k-points, spin-polarised, light settings) on 4 vCPUs, summing to 14 s.", "r²SCAN relaxation (4 atoms, 600 k-points, 5 steps): 6 s on 4 vCPUs (Intel Xeon).", "r²SCAN relaxation (4 atoms, 3,888 k-points, 5 steps): 11 s on 16 vCPUs (Intel Xeon).", "r²SCAN single point with band energies, 3 runs (4 atoms, 800 k-points): from 4 s (bands at 32 k-points) to 11 s (bands at 301 k-points) on 4 vCPUs (Intel Xeon), summing to 20 s.", "r²SCAN single point with band energies (4 atoms, 800 k-points, bands at 991 k-points): 6 s on 16 vCPUs (Intel Xeon).", "r²SCAN single point with density of states (4 atoms, 3,087 k-points): 13 s on 4 vCPUs (Intel Xeon).", "r²SCAN+SOC single point with density of states (4 atoms, 3,087 k-points): 9 s on 16 vCPUs (Intel Xeon).", "r²SCAN+SOC single point with band energies (4 atoms, 3,087 k-points, bands at 12 k-points): 12 s on 16 vCPUs (Intel Xeon).", "Together these used 14 vCPU-minutes."]}}